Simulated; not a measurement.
{"formula": "Ce3NCl3", "space_group": "P2_1/m", "property": "band gap", "method": {"name": "HSE06, without phonons or spin–orbit coupling", "program": "dft", "known_error": "In our tests HSE06 left no gap in two magnets that are measured to have one of about 1 eV or more."}, "notes": ["The calculation keeps the crystal's symmetry, so it could miss a gap that needs orbitals or charges to order, or atoms to pair.", "The remaining notes are on the crystal's structure and ground state.", "r²SCAN leaves the 4f electron of trivalent Ce at the Fermi level, which can make an insulator a metal. A partly filled 4f shell has several states in r²SCAN, and a calculation can end in one that is up to 0.1 eV per atom above the lowest.", "Without a U, r²SCAN can turn an insulating oxide or halide with moments into a metal.", "r²SCAN can give a metal moments that are too large, or that the real one lacks, and can choose the wrong order."], "caution": "Some of these results are doubtful; see the notes after them.", "structure": {"cell": {"a": 8.135, "b": 3.783, "c": 11.054, "beta": 94.58}, "sites": [["Ce", "2e", 0.0927, 0.25, 0.3923], ["Ce", "2e", 0.1329, 0.25, 0.843], ["Ce", "2e", 0.675, 0.25, 0.3762], ["N", "2e", 0.1212, 0.25, 0.6215], ["Cl", "2e", 0.1319, 0.25, 0.1208], ["Cl", "2e", 0.6048, 0.25, 0.1213], ["Cl", "2e", 0.623, 0.25, 0.6352]], "relaxed_in": "r²SCAN", "starting_structure": "a calculated one from the Alexandria database"}, "values": {"band_gap_eV": 0.0}, "ground_state": {"method": "r²SCAN", "program": "dft", "energy_above_hull_meV_per_atom": 65, "band_gap_eV": 0.0, "magnetic_order": "ferromagnetic", "kind_of_order_is_decided_in_this_method": false}, "notes_on_the_results": {"notes": ["Neither spin has a gap at the Fermi level in HSE06.", "HSE06's state is the lower of two that were found with the d or f orbitals filled differently, by 32 meV per atom.", "The remaining notes are on the crystal's structure and ground state.", "The magnetic order is undecided, since the lowest states are too close to rank with confidence."]}, "run_times": {"this_property": ["HSE06 single point with band energies (14 atoms, 48 k-points, bands at 12 k-points, spin-polarised): 81 min on 16 vCPUs (Intel Xeon).", "HSE06 single point with band energies (14 atoms, 48 k-points, bands at 12 k-points, spin-polarised): 24 min on 32 vCPUs (Intel Xeon).", "PBEsol+U single point, with its SCF unconverged (14 atoms, 8 k-points, spin-polarised): 93 s on 4 vCPUs (Intel Xeon).", "PBEsol+U single point, 2 runs (14 atoms, 8 k-points, spin-polarised): 54 s to 7.2 min each on 4 vCPUs (Intel Xeon).", "PBEsol+U search for the lowest filling of the orbitals (14 atoms, 8 k-points, spin-polarised, light settings): 4.4 min on 4 vCPUs (Intel Xeon).", "Together these used 35 vCPU-hours."]}}